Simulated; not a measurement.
{"property": "XPS core-level shifts at a defect", "host": "monoclinic HfO₂", "formula": "HfO2", "space_group": "P2_1/c", "defect": "Sn on a site of Hf next to Y on a site of Hf", "symbol": "Sn_Hf–Y_Hf(-1)", "charge": -1, "series": ["Core-level shifts of Sn in monoclinic HfO₂", "Core-level shifts of Y in monoclinic HfO₂", "Core-level shifts of the host's atoms around a guest on a site of Hf next to Y on a site of Hf in monoclinic HfO₂"], "method": "Every value is calculated by DFT, and not measured, in the plane-wave PAW program VASP 6.6.1. The cell has 144 sites, on a lattice from r²SCAN in our DFT code, with one mean-value k-point, a cutoff of 410 eV and the PAW files Hf_sv_GW, O, Sn_d and Y_sv. The start is the lowest state of this charge in an earlier search of many sites, shapes and spins, in r²SCAN and HSE06. Its relaxation is in the meta-GGA r²SCAN, as a closed shell. That state's bonds, charges and core levels are used to choose at most three atoms, within 5.5 Å of the defect. On that structure, r²SCAN, the screened hybrid HSE06 and the GGA PBEsol give each one's binding energy as the difference of two total energies (ΔSCF), without and with a whole core hole. Its electron leaves the cell, the valence electrons relax, and the atoms and the other core electrons are held. The hole has no spin, and there is no spin–orbit coupling. Such an energy holds a constant of the PAW file, so only its shift is given, from a reference in the same supercell. Our own code aligns each cell with the perfect one by its far atoms' core levels, and takes out the potential of a charged defect's images, as Kumagai and Oba's point charges (Phys. Rev. B 89, 195205) in the crystal's calculated static permittivity. Bader charges are from critic2, with the smooth valence density summed in the whole density's basins, so they can differ from all-electron ones. The warm-ups start from neutral atoms' density, which in a charged cell draws a harmless warning from VASP's mixer (BRMIX).", "definitions": "A positive shift is to a higher binding energy. It's that between two peaks of one sample, with one Fermi level, in the limit of few defects. A defect that moves the Fermi level also moves all the peaks together, which isn't counted. A charged defect's own potential is counted, with no screening by free carriers or by a nearby defect of the other sign. The initial-state part is from the Kohn–Sham core level in the ground state, and the screening part is the rest, which is negative where the electrons screen the hole better than at the reference. The final state is the one that an SCF with a closed shell reached, and there are no satellites, widths or intensities. Few atoms lie beside a dilute defect, so a shift doesn't show that its peak could be seen. A small v is a vacancy.", "lab_check": "This method missed its lab check, whose mark was a mean miss of 25%. On 36 shifts of a host's atom with one or two known bonds changed, r²SCAN's mean miss was 0.63 eV, or 56% of the measured shifts' mean size (59% in HSE06 and 52% in PBEsol). Of the 34 that were measured at 0.3 eV or more, it gave 33 the right sign and 1 almost no shift, but it gave the smaller shift of Si–H in silicon the wrong sign. All are lines of O, C, Si, Ge or As, so no metal's line was checked, and none was measured at a lone defect in a bulk crystal. They are of the same bond at a surface, at an interface or in a film, where its strain, screening and charge differ. Our shift was too large in 13 of the 14 where our defect was charged (mostly O–H), and too small in 15 of the 22 where it was neutral. On 6 shifts between two forms of a guest, mostly in heavily doped or implanted samples, r²SCAN's mean miss was 2.55 eV (89%), with every sign right. Most of that miss is from two shifts in SiO₂ between forms of opposite charge, which it made about 2.5 times too large.", "known_error": "In our tests in r²SCAN, a cell about twice as large moved 35 shifts at 16 charged defects by a mean 0.02 eV (1.5% of their mean size) and at most 0.08, and 12 shifts at 6 neutral ones by a mean 0.04 eV (6%) and at most 0.15, at a deep defect in silicon. A cutoff of 600 eV with harder PAW files for the light elements moved 20 shifts by a mean 0.01 eV (0.7%). Like atoms' core levels in the perfect cells differ by up to 0.04 eV, and mostly by under 0.01, so a shift of under 0.1 eV means little. Searching 61 defects again, with three times the random moves, found a lower state at 7 of their 183 stable charges (4%).", "lines": [{"line": "Sn 3d", "atom": "Sn1", "which": "the defect's own Sn", "neighbours_in_r²SCAN": "7 O at 1.99 to 2.56 Å", "Bader_charge_in_r²SCAN_e": 2.55, "against": "the line of Sn_Hf(0) in the same crystal", "shift_eV": {"r²SCAN": -0.26, "HSE06": -0.28, "PBEsol": -0.25}, "agreement_between_methods": "The three methods agree on the sign. They span 0.03 eV, or 11% of their mean size.", "parts_in_r²SCAN_eV": {"initial_state": -0.29, "screening": 0.03}, "alignment_and_images_included_in_r²SCAN_eV": -0.22, "reference_sites_in_r²SCAN": [{"neighbours": "7 O at 2.04 to 2.39 Å", "Bader_charge_e": 2.56}]}, {"line": "Y 3d", "atom": "Y2", "which": "the defect's own Y", "neighbours_in_r²SCAN": "7 O at 2.17 to 2.37 Å", "Bader_charge_in_r²SCAN_e": 2.23, "against": "the line of Y_Hf(-1) in the same crystal", "shift_eV": {"r²SCAN": 0.1, "HSE06": 0.1, "PBEsol": 0.09}, "agreement_between_methods": "The three methods agree that it's within 0.1 eV of zero. They span 0.01 eV.", "parts_in_r²SCAN_eV": {"initial_state": 0.1, "screening": 0.0}, "alignment_and_images_included_in_r²SCAN_eV": 0.03, "reference_sites_in_r²SCAN": [{"neighbours": "7 O at 2.16 to 2.35 Å", "Bader_charge_e": 2.23}]}, {"line": "O 1s", "atom": "O3", "which": "the O whose bonds the defect changes most, or one of several such, which is on or near a site of its own, 2.0 Å from the nearest part of the defect", "neighbours_in_r²SCAN": "1 Sn at 1.99 Å, 1 Hf at 2.08 Å and 1 Y at 2.19 Å", "Bader_charge_in_r²SCAN_e": -1.31, "against": "the line of O on the same kind of site in the perfect crystal", "shift_eV": {"r²SCAN": -0.38, "HSE06": -0.39, "PBEsol": -0.39}, "shift_from_the_mean_line_of_all_its_sites_eV": {"r²SCAN": -0.63, "HSE06": -0.65, "PBEsol": -0.63}, "agreement_between_methods": "The three methods agree on the sign. They span 0.01 eV, or 3% of their mean size.", "parts_in_r²SCAN_eV": {"initial_state": -0.37, "screening": -0.01}, "alignment_and_images_included_in_r²SCAN_eV": -0.2, "reference_sites_in_r²SCAN": [{"share": 0.5, "neighbours": "4 Hf at 2.14 to 2.25 Å", "Bader_charge_e": -1.35, "shift_from_the_mean_eV": 0.24}, {"is_this_atom's": true, "share": 0.5, "neighbours": "3 Hf at 2.04 to 2.14 Å", "Bader_charge_e": -1.29, "shift_from_the_mean_eV": -0.24}]}], "structure_in_r²SCAN": {"shape": "One Sn lies on a 7-fold site of Hf, with 7 O at 1.99 to 2.56 Å. One Y lies on a 7-fold site of Hf, with 7 O at 2.17 to 2.37 Å. Those two atoms are 3.89 Å apart.", "largest_force_eV_per_Å": 0.03, "triplet_above_the_closed_shell_at_this_structure_and_k_point_eV": 4.53, "nearest_and_most_shifted_atoms": {"columns": "atom, x, y and z (Å from the defect's middle), Bader charge (e), and initial-state shift (eV; Hf 4f, O 1s, Sn 3d and Y 3d) from its own site in the perfect crystal, or for one of the defect's own atoms from its reference", "rows": ["Sn1 -1.417 -1.307 0.246 +2.55 -0.29", "Y2 1.417 1.307 -0.246 +2.23 +0.10", "O3 -0.437 0.207 -0.600 -1.31 -0.37", "O4 0.320 -2.338 0.488 -1.30 -0.03", "O5 -2.101 -2.630 -1.221 -1.34 +0.11", "O6 -0.665 -0.573 2.094 -1.31 -0.11", "O7 -2.992 -0.147 1.118 -1.35 -0.06", "O8 -2.511 -2.790 1.373 -1.34 +0.07", "O9 0.245 2.970 0.497 -1.31 -0.60", "O10 2.172 -0.196 1.235 -1.36 -0.40", "O11 0.651 2.036 -2.244 -1.31 -0.49", "O12 3.088 2.520 -1.306 -1.37 -0.44", "O13 2.609 -0.263 -1.495 -1.36 -0.32", "O14 2.634 2.450 1.432 -1.36 -0.40", "O15 -2.733 -0.099 -1.583 -1.34 -0.69", "Hf16 1.069 -1.664 2.377 +2.65 -0.23", "Hf17 -1.040 0.911 -2.461 +2.64 -0.40"]}, "references": {"Sn_Hf(0)": "One Sn lies on a 7-fold site of Hf, with 7 O at 2.04 to 2.39 Å.", "Y_Hf(-1)": "One Y lies on a 7-fold site of Hf, with 7 O at 2.16 to 2.35 Å."}, "primitive_cell_Å": ["5.1136 0.0000 -0.0068", "0.0000 5.1816 0.0000", "-0.8647 0.0000 5.2237"], "supercell_matrix": [[-1, 2, -1], [1, 2, 1], [2, -1, -1]], "nearest_image_Å": 12.4}, "run_times": ["r²SCAN relaxation in VASP, with core levels and a triplet's single point, 3 runs (144 atoms): 492 to 1,025 s each on 16 vCPUs (AMD EPYC).", "r²SCAN relaxation of the perfect cell in VASP, with core levels and Bader charges (144 atoms): 341 s on 16 vCPUs (AMD EPYC).", "r²SCAN single point in VASP, and its Bader charges in critic2, 4 runs (144 atoms): 236 to 274 s each on 16 vCPUs (AMD EPYC, Intel Xeon).", "r²SCAN single points without a core hole and with each, in VASP, from a semilocal warm-up, 4 runs (144 atoms): 508 to 1,135 s each on 16 vCPUs (AMD EPYC, Intel Xeon).", "HSE06 single point without a core hole, in VASP, from a semilocal warm-up, 4 runs (144 atoms): 1,096 to 2,111 s each on 16 vCPUs (AMD EPYC, Intel Xeon).", "HSE06 single point with a core hole, in VASP, from a semilocal warm-up, 7 runs (144 atoms): 1,213 to 2,213 s each on 16 vCPUs (AMD EPYC, Intel Xeon).", "PBEsol single points without a core hole and with each, in VASP, from a semilocal warm-up, 4 runs (144 atoms): 199 to 611 s each on 16 vCPUs (AMD EPYC, Intel Xeon).", "PBEsol single point without a core hole, in VASP, from a semilocal warm-up (144 atoms): 222 s on 16 vCPUs (AMD EPYC)."]}